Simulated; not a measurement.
{"formula": "NaCr(SeO4)2", "space_group": "C2/m", "property": "Bader charges", "method": {"name": "r²SCAN, with Bader's analysis of the density", "program": "our DFT code", "known_error": "In our tests on over 100 crystals, our DFT code's and VASP's mean charges of an element differed by 0.01 e in the median, and by about 0.3 e at most, in perchlorates, where our DFT code's match a calculation with all the electrons."}, "notes": ["Sites are numbered by element in the order of the structure's list, and are given only where an element's atoms differ by 0.05 e or more.", "A Bader charge is not an oxidation state: in a salt it's usually smaller, and in an alloy it also counts how the atoms share the space.", "Our own script averages the atoms' charges, and gives any maximum of the density on a bond between two like atoms of a non-metal or metalloid to those atoms.", "The remaining notes are on the crystal's structure and ground state.", "r²SCAN can choose the wrong magnetic order, or give one to a crystal that really has none."], "caution": "The crystal's structure or ground state is in some doubt; see the notes after the results.", "structure": {"cell": {"a": 8.169, "b": 5.408, "c": 7.089, "beta": 91.93}, "sites": [["Na", "2a", 0, 0, 0], ["Cr", "2c", 0, 0, 0.5], ["Se", "4i", 0.3637, 0, 0.7198], ["O", "4i", 0.2382, 0, 0.5324], ["O", "4i", 0.2841, 0, 0.9237], ["O", "8j", 0.0159, 0.2515, 0.296]], "relaxed_in": "r²SCAN", "starting_structure": "a calculated one from the Open Quantum Materials Database"}, "values": {"mean_charges_e": {"Na": 0.91, "Cr": 1.96, "Se": 2.99, "O": -1.11}, "charges_of_unlike_sites_e": {"O1": -1.1, "O2": -1.07, "O3": -1.13}, "mean_basin_volumes_Å3": {"Na": 9.0, "Cr": 7.7, "Se": 8.3, "O": 15.3}}, "ground_state": {"method": "r²SCAN", "program": "our DFT code", "energy_above_hull_meV_per_atom": 0, "magnetic_order": "antiferromagnetic"}, "notes_on_the_results": {"notes": ["The remaining notes are on the crystal's structure and ground state.", "Without a U, the gap in r²SCAN of a compound with moments on an open d shell can be several times too narrow."]}, "run_times": {"this_property": ["Our DFT code, r²SCAN single point with Bader charges (24 atoms, 144 k-points, spin-polarised): 23 s on 16 vCPUs (AMD EPYC)."]}}